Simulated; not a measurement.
{"formula": "Mg2ZnSe2S", "space_group": "Cmc2_1", "property": "lattice thermal conductivity", "of": {"temperature_K": 300}, "method": {"name": "the phonons' Boltzmann equation with three-phonon, four-phonon and isotope scattering, and wave-like tunnelling between branches, on forces from r²SCAN", "program": "The DFT code, phono3py 4.13 and FourPhonon 1.3, with our own scripts for the force constants", "known_error": "In our test of r²SCAN near 300 K on 44 crystals that are bonded in three dimensions, it lay typically 13% above single crystals' measured values and 50% above polycrystals', and one in ten was off by a factor of 2."}, "notes": ["Mg and Zn are ordered here on sites with like surroundings, over which a real sample may mix them at random. The conductivity is the ordered model's. Scattering by disorder is left out, so the disordered alloy's may be several times lower, above all where it mixes unlike masses.", "The conductivity is a mean over directions, for the perfect lattice as it is at 0 K, whether or not that survives to this temperature.", "The force constants were fitted to the forces in 118 randomly displaced supercells, with Born charges found by perturbation theory with r²SCAN.", "The strongest bonds set the cubic forces' share, which says little of a loosely held atom.", "The carriers' medians are weighted by the heat that each mode carries, and that of the free path needn't be the product of the other two. These medians follow whichever modes still carry the heat, so more scattering can raise them.", "Branches are counted from the lowest at each wavevector.", "The phonons' mesh has 810 wavevectors, and a listed mode's share of the heat is that of all its equivalent wavevectors together. The modes nearest Γ also stand for the longer waves that the mesh misses, so their shares, and those of the lowest frequencies, depend on the mesh.", "Tunnelling between branches is in the conductivity, and is left out of the shares of the heat and of the medians.", "The grains' walls are taken to scatter every phonon. The values by axis within one grain have the bulk crystal's tunnelling.", "Wavevectors q are in the reciprocal axes of the conventional cell.", "The remaining notes are on the crystal's structure and ground state.", "The gap in r²SCAN is typically 20 to 30% too narrow, by our tests."], "structure": {"cell": {"a": 12.335, "b": 7.063, "c": 6.575}, "sites": [["Mg", "8b", 0.1598, 0.1744, 0], ["Zn", "4a", 0, 0.3483, 0.4813], ["Se", "8b", 0.1596, 0.1752, 0.6086], ["S", "4a", 0, 0.3472, 0.1233]], "relaxed_in": "r²SCAN", "starting_structure": "a calculated one from the Alexandria database"}, "values": {"conductivity_W_per_m_K": 11, "conductivity_by_axis_W_per_m_K": {"a": 9.8, "b": 11, "c": 11}, "isotopically_pure_conductivity_W_per_m_K": 11, "conductivity_in_100_nm_grains_W_per_m_K": 4.9, "conductivity_by_axis_within_one_100_nm_grain_W_per_m_K": {"a": 4.5, "b": 4.8, "c": 5.4}, "frequency_below_which_heat_is_carried_in_100_nm_grains_cm-1": {"50%": 60, "90%": 121}, "percent_of_heat_by_the_lowest_three_branches_in_100_nm_grains": 58, "lattice_thermal_diffusivity_mm2_per_s": 6.7, "isochoric_heat_capacity_MJ_per_m3_K": 1.59, "heat_carriers": {"median_free_path_nm": 150, "median_speed_km_per_s": 2.2, "median_lifetime_ps": 59, "percent_of_heat_capacity_that_carries_half_the_heat": 1.0}, "frequency_below_which_heat_is_carried_cm-1": {"50%": 43, "90%": 94}, "percent_of_heat_by_frequency_cm-1": {"0 to 20": 11, "20 to 40": 36, "40 to 60": 27, "60 to 80": 13, "80 to 100": 6, "100 to 120": 3, "120 to 140": 3, "over 140": 3}, "percent_of_heat_by_branch": {"1": 26, "2": 27, "3": 25, "4": 3, "5": 3, "6": 3, "7 to 36": 13}, "modes_that_carry_the_most_heat": [{"branch": 3, "at": "q = (1/5, 1/9, 1/9)", "equivalent_wavevectors": 8, "frequency_cm-1": 45, "speed_km_per_s": 4.6, "lifetime_ps": 65, "percent_of_heat": 2.7}, {"branch": 3, "at": "q = (1/5, 1/9, 0)", "equivalent_wavevectors": 4, "frequency_cm-1": 37, "speed_km_per_s": 4.7, "lifetime_ps": 100, "percent_of_heat": 2.5}, {"branch": 3, "at": "q = (0, 1/9, 1/9)", "equivalent_wavevectors": 4, "frequency_cm-1": 37, "speed_km_per_s": 4.7, "lifetime_ps": 99, "percent_of_heat": 2.4}, {"branch": 3, "at": "q = (0, 1/9, 0)", "equivalent_wavevectors": 2, "frequency_cm-1": 26, "speed_km_per_s": 4.8, "lifetime_ps": 160, "percent_of_heat": 2.3}, {"branch": 3, "at": "q = (1/5, 0, 1/9)", "equivalent_wavevectors": 4, "frequency_cm-1": 38, "speed_km_per_s": 4.7, "lifetime_ps": 92, "percent_of_heat": 2.2}, {"branch": 3, "at": "q = (1/5, 0, 0)", "equivalent_wavevectors": 2, "frequency_cm-1": 27, "speed_km_per_s": 4.8, "lifetime_ps": 130, "percent_of_heat": 1.9}, {"branch": 3, "at": "q = (0, 0, 1/9)", "equivalent_wavevectors": 2, "frequency_cm-1": 30, "speed_km_per_s": 5.2, "lifetime_ps": 97, "percent_of_heat": 1.8}, {"branch": 2, "at": "q = (0, 1/9, 0)", "equivalent_wavevectors": 2, "frequency_cm-1": 13, "speed_km_per_s": 2.4, "lifetime_ps": 370, "percent_of_heat": 1.3}], "heat_capacity_weighted_anharmonic_linewidth_percent_of_frequency": 1.1, "cubic_forces_at_classical_thermal_displacements_percent_of_harmonic": 21, "four_phonon_percent_of_heat_carrying_phonons_scattering": 11, "tunnelling_percent_of_conductivity": 1}, "ground_state": {"method": "r²SCAN", "program": "dft", "energy_above_hull_meV_per_atom": 30, "magnetic_order": "none"}, "notes_on_the_results": {"notes": ["The conductivity would be 13% higher without four-phonon scattering, and 1% lower in the relaxation-time approximation.", "Our own correction for the longest sound waves, which phono3py's mesh samples poorly, gives 12% of the conductivity.", "By the fitted force constants, the lowest optical mode at Γ is 64 cm⁻¹, moving the atoms mostly along a, with 55% of its kinetic energy on Se, 26% on Zn and 14% on Mg; and the lowest mode of the waves that double the cell, at q = (0, 0, 1/2), is 49 cm⁻¹, moving the atoms mostly along a, with 55% of its kinetic energy on Se, 23% on Zn and 14% on Mg.", "A separate calculation of its harmonic spectrum, by frozen waves, found no imaginary mode at its own wavevectors."]}, "run_times": {"this_property": ["Drawing of randomly displaced supercells: 1 s on 4 vCPUs (AMD EPYC).", "r²SCAN single point, 110 runs: from 7 s (48 atoms, 6 k-points) to 39 s (60 atoms, 9 k-points) on 16 vCPUs, summing to 29 min.", "r²SCAN single point, 2 runs (60 atoms, 12 k-points): 3 s each on one H100 GPU.", "r²SCAN single point, 10 runs: from 15 s to 39 s (both of those: 36 atoms, 2×2×2 k-mesh) on 4 vCPUs, summing to 4.3 min.", "r²SCAN DFPT permittivity and Born charges with their ground state (12 atoms, 36 k-points, further k-points of its own for the field's response): 16 s on 16 vCPUs (AMD EPYC).", "phono3py and FourPhonon, phonon Boltzmann transport with three-phonon scattering and randomly sampled four-phonon processes, after a fit of force constants to given forces (12 atoms, 810 three-phonon q-points): 3.5 min on 16 vCPUs (AMD EPYC).", "Together these used 8.9 vCPU-hours and 7 s of an H100."]}}